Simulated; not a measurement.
{"formula": "U4Tc7Ge6", "space_group": "Im-3m", "property": "orbital make-up of the electronic states", "method": {"name": "r²SCAN, with Löwdin's projections of the states", "program": "our DFT code", "known_error": "In our tests on 61 crystals, our DFT code and VASP agreed within 0.05 eV on a centre and 1 point on a share nine times in ten, but another choice of orbitals often changes a share by 10 to 60% of itself, and typically moves a centre by 0.1 eV, or by 0.3 for an early metal's d and 0.7 for a metal's p."}, "notes": ["Our DFT code projects the states on free atoms' orbitals, made orthogonal by Löwdin's method, and our own script averages over energy, so counts and shares are approximate.", "A shell's centre is the mean energy of the middle 80% of its filled states, over all its element's atoms, and its marks are the means around their 10% and 90% points. Its count includes its share of the bonds, so a formally empty shell has one too.", "Energies are from the Fermi level, and states are counted down to −12 eV, or −17 for U 6d, Ge 4s and Ge 4p. A shell may have gaps between its marks, so its centre is a mean and needn't be a level. Weight in a distant band can pull a mark far out, and the centre too.", "In reality the 5f states of U are much changed by spin–orbit coupling and by correlation, which are left out, so their figures are only a rough guide.", "Densities of states are of both spins, and are converged to about 5%, except beside narrow peaks and in dips. Those at the Fermi level are averaged over about 0.1 eV, so beside a steep edge they take in its tail.", "The rest of the states lies in shells that aren't named, such as most elements' outer s, or in no orbital, as between the atoms. Most metals' empty p shells aren't projected on, so their neighbours' counts and shares take in part of that weight.", "The d shell of U is wide enough to take in part of the neighbours' states, so its weight in the filled states and at the Fermi level can be too high.", "The remaining notes are on the crystal's structure and ground state.", "A partly filled 5f shell has several states in r²SCAN, and a calculation can end in one that is up to 0.1 eV per atom above the lowest, with another gap and another ranking of the magnetic orders. In our tests, r²SCAN's volumes for metals with moments on uranium ran from 4% too small to 7% too large.", "DFT can miss strong correlation in the 5f bands of uranium, so the real states at the Fermi level may be quite different.", "r²SCAN can give a metal moments that are too large, or that the real one lacks, and can choose the wrong order."], "caution": "The crystal's structure or ground state is in some doubt; see the notes after the results.", "values": {"filled_shells": {"U 6d": {"electrons_per_atom": 3.0, "centre_eV": -3.18, "lower_mark_eV": -7.9, "upper_mark_eV": -0.8}, "U 5f": {"electrons_per_atom": 2.9, "centre_eV": -1.03, "lower_mark_eV": -2.8, "upper_mark_eV": -0.1}, "Tc 4d": {"electrons_per_atom": 6.1, "centre_eV": -2.18, "lower_mark_eV": -4.5, "upper_mark_eV": -0.6}, "Ge 4s": {"electrons_per_atom": 1.2, "centre_eV": -9.03, "lower_mark_eV": -10.1, "upper_mark_eV": -5.3}, "Ge 4p": {"electrons_per_atom": 2.6, "centre_eV": -3.19, "lower_mark_eV": -5.0, "upper_mark_eV": -1.0}}, "states_at_the_fermi_level_per_eV_per_atom": 0.5, "mean_states_per_eV_per_atom_in_ranges_from_the_fermi_level": {"−1.5 to 0 eV": 1.18, "−0.3 to 0 eV": 0.67, "0 to 0.3 eV": 0.59, "0 to 1.5 eV": 1.37}, "shares_at_the_fermi_level_percent": {"U 5f": 60, "Tc 4d": 16, "U 6d": 10, "Ge 4p": 8, "the rest": 4}, "states_at_the_fermi_level_per_eV_per_atom_of_its_element": {"U 6d": 0.22, "U 5f": 1.29, "Tc 4d": 0.2, "Ge 4s": 0.004, "Ge 4p": 0.11}}, "structure": {"cell": {"a": 8.32}, "sites": [["U", "8c", 0.25, 0.25, 0.25], ["Tc", "2a", 0, 0, 0], ["Tc", "12d", 0.25, 0, 0.5], ["Ge", "12e", 0.3097, 0, 0]], "relaxed_in": "r²SCAN", "starting_structure": "a calculated one from the Materials Project"}, "ground_state": {"method": "r²SCAN", "program": "our DFT code", "energy_above_hull_meV_per_atom": 0, "magnetic_order": "ferromagnetic"}, "notes_on_the_results": {"notes": ["Within 1.5 eV of the Fermi level the density of states, per eV and atom and averaged over about 0.1 eV, is highest (2.32) at +1.20 eV. Within 1.5 eV of the Fermi level it is lowest (0.44) at +0.10 eV.", "The remaining notes are on the crystal's structure and ground state.", "The ground state's moments on uranium are the spins alone, without the orbital moments that spin–orbit coupling brings. The real moments on uranium, and their order, may be quite different, and in many such metals they vanish.", "Spin–orbit coupling takes the ground state's density of states at the Fermi level from 0.50 to 0.66 per eV per atom. So large a change may come from a sharp peak, and is then unreliable.", "Spin–orbit coupling takes the ground state's largest spin moment from 1.17 to 0.79 μB."]}, "run_times": {"this_property": ["Our DFT code, r²SCAN single point with density of states (17 atoms, 6×6×6 k-mesh, 11×11×11 k-mesh for the density of states, spin-polarised): 60 s on 16 vCPUs (AMD EPYC)."]}}